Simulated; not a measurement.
{"formula": "NaZnSiO3(OH)", "space_group": "P2_12_12_1", "property": "second-order optical susceptibility", "method": {"name": "r²SCAN perturbation theory to third order, for the electrons at low frequency with the ions held", "program": "The DFT code, with our own scripts for the figures over directions", "known_error": "In our tests on 17 crystals with gaps over 1.5 eV in r²SCAN, a main entry was typically 15% from the one measured with infrared light and at worst 3 times it, in NaNO₂, and small entries were far rougher."}, "notes": ["The response has local fields but no excitons, and keeps r²SCAN's own gap, which is about 4.1 eV on its k-mesh, though a mesh can miss the band edges.", "d is half of χ⁽²⁾, in Voigt's notation with x, y and z along a, b and c. Symmetry, and Kleinman's at low frequency, gives the entries that aren't listed, and all change sign in the inverted crystal.", "A powder's d is Kurtz and Perry's root mean square over orientations, which ignores phase matching. The largest d is a size, without its sign.", "Miller's ratio is the powder's d over the cube of the mean linear susceptibility.", "The groups that contain hydrogen are held in one orientation here. In a real crystal such groups often turn or are disordered, which can average their share of the effect away.", "r²SCAN can make the gap of an oxide of Zn far too narrow and the electrons' response too large, as in our tests it made ZnO's d₃₃ three times what Zu et al. (arXiv:2304.14532) measured.", "The remaining notes are on the crystal's structure and ground state.", "The gap in r²SCAN is typically 20 to 30% too narrow, by our tests."], "values": {"powder_d_pm_per_V": 0.08, "largest_d_with_pump_and_harmonic_polarised_alike_pm_per_V": 0.1, "light_polarised_for_that_d": "at θ = 55° from z and φ = 45° from x", "d_pm_per_V": {"d14": -0.09}, "refractive_indices_for_light_polarised": {"along a": 1.603, "along b": 1.631, "along c": 1.612}, "miller_ratio_pm_per_V": 0.018}, "structure": {"cell": {"a": 5.143, "b": 7.648, "c": 9.359}, "sites": [["Na", "4a", 0.0263, 0.2085, 0.3342], ["Zn", "4a", 0.0224, 0.1102, 0.9897], ["H", "4a", 0.0252, 0.2815, 0.6232], ["Si", "4a", 0.0111, 0.4853, 0.8386], ["O", "4a", 0.0815, 0.9625, 0.8263], ["O", "4a", 0.107, 0.1683, 0.5912], ["O", "4a", 0.1321, 0.832, 0.5691], ["O", "4a", 0.1752, 0.5187, 0.3501]], "relaxed_in": "r²SCAN", "starting_structure": "a calculated one from the Materials Project"}, "ground_state": {"method": "r²SCAN", "program": "dft", "energy_above_hull_meV_per_atom": 0, "magnetic_order": "none"}, "run_times": {"this_property": ["r²SCAN DFPT Raman tensors and χ⁽²⁾ with their ground state (32 atoms, 12 k-points, 45-point k-mesh for the density and further k-points of its own for the field's response): 1.7 min on 16 vCPUs (Intel Xeon)."]}}